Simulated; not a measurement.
{"formula": "Ca2YFe4SbO12", "space_group": "P-1", "property": "orbital make-up of the electronic states", "method": {"name": "r²SCAN+U (U = 2.5 eV on Fe), with Löwdin's projections of the states", "program": "our DFT code", "known_error": "In our tests on eleven compounds of Cr to Ni, VASP's U, which acts on other orbitals than our DFT code's, gave the d states 1 to 9 points more of the valence edge, in one made the lowest empty state another band's, and moved the d states' centre up by up to 0.4 eV and the anion's p down by up to 0.6 in the five where those were compared, while another choice of orbitals often changes a share by 10 to 60% of itself."}, "notes": ["Our DFT code projects the states on free atoms' orbitals, made orthogonal by Löwdin's method, and our own script averages over energy, so counts and shares are approximate.", "A shell's centre is the mean energy of the middle 80% of its filled states, over all its element's atoms, and its marks are the means around their 10% and 90% points. Its count includes its share of the bonds, so a formally empty shell has one too.", "What a shell has below the lowest energy that is counted, as in the 2s bands of N, O and F, is left out, so its count can be short.", "Energies are from the valence-band top, and states are counted down to −12 eV, or −17 for Sb 5s. A shell may have gaps between its marks, so its centre is a mean and needn't be a level. Weight in a distant band can pull a mark far out, and the centre too.", "The U lowers the filled states of the shell that it acts on and raises the empty ones, so these figures depend on its size.", "The shares of the highest filled and the lowest empty state are means over any states that are degenerate with them. Those within 0.3 eV can differ, since a flatter band nearby can outweigh that state.", "The rest of the states lies in shells that aren't named, such as most elements' outer s, or in no orbital, as between the atoms. Most metals' empty p shells aren't projected on, so their neighbours' counts and shares take in part of that weight.", "The empty d shell of Ca is projected on for the shares, and not for the counts.", "The d shells of Ca and Y are wide enough to take in part of the neighbours' states, so their weight in the filled states can be too high.", "These states are calculated without spin–orbit coupling, which would split Sb 5p.", "The remaining notes are on the crystal's structure and ground state.", "In our tests on oxides, the gap in r²SCAN with a U missed measured ones by 0.5 eV on average, and was about as often too wide as too narrow.", "r²SCAN+U can choose the wrong magnetic order, or give one to a crystal that really has none."], "values": {"filled_shells": {"Y 4d": {"electrons_per_atom": 1.1, "centre_eV": -3.13, "lower_mark_eV": -5.5, "upper_mark_eV": -1.4}, "Fe 3d": {"electrons_per_atom": 5.7, "centre_eV": -5.29, "lower_mark_eV": -6.6, "upper_mark_eV": -1.5}, "Sb 5s": {"electrons_per_atom": 0.7, "centre_eV": -8.62, "lower_mark_eV": -9.1, "upper_mark_eV": -6.3}, "Sb 5p": {"electrons_per_atom": 1.0, "centre_eV": -5.31, "lower_mark_eV": -6.9, "upper_mark_eV": -3.3}, "O 2p": {"electrons_per_atom": 5.2, "centre_eV": -2.7, "lower_mark_eV": -5.6, "upper_mark_eV": -0.9}}, "shares_within_0.3_eV_of_the_valence_band_top_percent": {"O 2p": 76, "Fe 3d": 20, "Ca 3d": 1, "Y 4d": 1, "the rest": 3}, "shares_within_0.3_eV_of_the_conduction_band_bottom_percent": {"Fe 3d": 73, "O 2p": 11, "Sb 5s": 7, "Ca 3d": 2, "Y 4d": 2, "the rest": 5}, "shares_of_the_highest_filled_state_percent": {"O 2p": 81, "Fe 3d": 16, "the rest": 2}, "shares_of_the_lowest_empty_state_percent": {"Fe 3d": 72, "Sb 5s": 11, "O 2p": 10, "Ca 3d": 2, "the rest": 5}, "other_spins_edge_below_the_valence_band_top_eV": 0.06, "other_spins_edge_above_the_conduction_band_bottom_eV": 0.59, "top_and_bottom_have_opposite_spins": true}, "structure": {"cell": {"a": 10.826, "b": 10.843, "c": 10.843, "alpha": 109.56, "beta": 109.29, "gamma": 109.37}, "sites": [["Ca", "2i", 0.125, 0.379, 0.7593], ["Ca", "2i", 0.25, 0.1224, 0.8792], ["Ca", "2i", 0.2499, 0.6206, 0.3693], ["Ca", "2i", 0.3812, 0.2614, 0.6268], ["Y", "2i", 0.1235, 0.7539, 0.8836], ["Y", "2i", 0.3703, 0.1313, 0.2456], ["Fe", "1a", 0, 0, 0], ["Fe", "1c", 0, 0.5, 0], ["Fe", "1d", 0.5, 0, 0], ["Fe", "1h", 0.5, 0.5, 0.5], ["Fe", "2i", 0.1238, 0.8683, 0.2454], ["Fe", "2i", 0.1264, 0.2445, 0.3712], ["Fe", "2i", 0.2499, 0.373, 0.1301], ["Fe", "2i", 0.2499, 0.8735, 0.6301], ["Fe", "2i", 0.3742, 0.7518, 0.1247], ["Fe", "2i", 0.3759, 0.6278, 0.7511], ["Sb", "1b", 0, 0, 0.5], ["Sb", "1e", 0.5, 0.5, 0], ["Sb", "1f", 0.5, 0, 0.5], ["Sb", "1g", 0, 0.5, 0.5], ["O", "2i", 0.022, 0.1164, 0.6992], ["O", "2i", 0.024, 0.8989, 0.8245], ["O", "2i", 0.0763, 0.3996, 0.3788], ["O", "2i", 0.083, 0.6766, 0.2012], ["O", "2i", 0.0892, 0.4078, 0.1181], ["O", "2i", 0.0974, 0.6744, 0.4778], ["O", "2i", 0.1184, 0.1988, 0.5235], ["O", "2i", 0.1253, 0.9195, 0.0976], ["O", "2i", 0.1732, 0.5816, 0.7011], ["O", "2i", 0.1795, 0.6023, 0.977], ["O", "2i", 0.198, 0.02, 0.6165], ["O", "2i", 0.2061, 0.176, 0.0856], ["O", "2i", 0.2941, 0.9123, 0.8223], ["O", "2i", 0.3023, 0.3827, 0.9794], ["O", "2i", 0.3207, 0.2909, 0.4113], ["O", "2i", 0.3257, 0.0226, 0.399], ["O", "2i", 0.3753, 0.9054, 0.083], ["O", "2i", 0.3799, 0.4777, 0.8024], ["O", "2i", 0.4044, 0.5223, 0.3224], ["O", "2i", 0.4065, 0.8831, 0.5836], ["O", "2i", 0.4206, 0.6244, 0.6006], ["O", "2i", 0.4225, 0.8026, 0.3267], ["O", "2i", 0.4762, 0.1766, 0.0996], ["O", "2i", 0.4768, 0.3007, 0.8813]], "relaxed_in": "r²SCAN+U (U = 2.5 eV on Fe)", "starting_structure": "a calculated one from the Materials Project"}, "ground_state": {"method": "r²SCAN+U", "program": "our DFT code", "energy_above_hull_meV_per_atom": 0, "magnetic_order": "ferrimagnetic"}, "run_times": {"this_property": ["Our DFT code, r²SCAN+U single point with density of states, 2 runs (80 atoms, 3×3×3 k-mesh, 7×7×7 k-mesh for the density of states, spin-polarised): 45 to 85 min each on 16 vCPUs (Intel Xeon).", "Of these, the runs added for the analysis of the shells (methods run: r²SCAN+U) used 12 vCPU-hours.", "Of these, the runs added for the analysis of the band edges (methods run: r²SCAN+U) used 23 vCPU-hours.", "A calculation may also rest on runs that weren't added for it."]}}